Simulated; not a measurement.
{"formula": "Zn13Ga3", "space_group": "Amm2", "property": "relaxed structure and formation energy", "method": {"name": "r²SCAN", "program": "dft", "known_error": "On alloys and other crystals with few anions or none in our tests, it missed measured formation enthalpies by 0.05 eV per atom and volumes by 1.5% on average. Its competing phases and elements may have used any of our builds. Put on one zero, their energies agreed within 0.13 meV per atom in nine of ten, but about one magnetic run in fifty ended in another state."}, "notes": ["DFT took every step of the relaxation. No distortion of lower symmetry was looked for, except any that an order of spins or orbitals brings, so the crystal may be unstable against one.", "The hull is built from a list of measured and predicted phases of these elements, in the same method. Most of those were relaxed by a learned potential and then loosely by DFT, which in a few left the potential's cell as it was.", "The states at the Fermi level are averaged over about 0.1 eV.", "A label such as Zn1 counts that element's sites, in the structure's order.", "The formation energy is relative to hcp Zn and α-Ga."], "caution": "Some of these results are doubtful; see the notes after them.", "structure": {"cell": {"a": 5.036, "b": 8.326, "c": 13.134}, "sites": [["Zn", "2a", 0, 0, -0.0011], ["Zn", "2a", 0, 0, 0.4931], ["Zn", "2b", 0.5, 0, 0], ["Zn", "4c", 0.2494, 0, 0.3146], ["Zn", "4d", 0, 0.2496, 0.2436], ["Zn", "4e", 0.5, 0.2492, 0.2437], ["Zn", "8f", 0.2496, 0.2506, 1.0674], ["Ga", "2b", 0.5, 0, 0.4921], ["Ga", "4c", 0.2505, 0, 0.8207]], "relaxed_in": "r²SCAN", "before_relaxation": {"source": "a calculated one from the Alexandria database", "space_group": "Amm2", "cell": {"a": 5.185, "b": 9.884, "c": 10.107}, "sites": [["Zn", "2a", 0, 0, 0], ["Zn", "2a", 0, 0, 0.4794], ["Zn", "2b", 0.5, 0, 0.0002], ["Zn", "4c", 0.2497, 0, 0.2351], ["Zn", "4d", 0, 0.244, 0.2387], ["Zn", "4e", 0.5, 0.2446, 0.2384], ["Zn", "8f", 0.2493, 0.2488, 0.9889], ["Ga", "2b", 0.5, 0, 0.4819], ["Ga", "4c", 0.2498, 0, 0.7505]]}}, "values": {"formation_energy_eV_per_atom": 0.028, "energy_above_hull_meV_per_atom": 28, "cohesive_energy_eV_per_atom": 1.7, "band_gap_eV": 0.0, "states_at_fermi_level_per_eV_per_atom": 0.25, "unenhanced_sommerfeld_coefficient_mJ_per_K2_per_mol_of_atoms": 0.59, "density_g_per_cm3": 6.39, "volume_Å3_per_atom": 17.21, "magnetic_order": "none", "dimensions_of_bonding": 3, "is_polar": true, "nearest_neighbours_Å": {"Ga–Ga": 2.51, "Zn–Zn": 2.51, "Zn–Ga": 2.52}, "neighbours": {"Zn1, Zn3, Zn5 and Zn6": "6 Zn at 2.52 to 2.64 Å and 2 Ga at 2.64 to 2.67 Å", "Zn2": "2 Ga at 2.52 Å and 6 Zn (4 at 2.62 and 2 at 2.66 Å)", "Zn4 and Zn7": "7 Zn at 2.51 to 2.66 Å and 1 Ga at 2.62 to 2.65 Å", "Ga1": "8 Zn (2 at 2.52, 4 at 2.62 and 2 at 2.65 Å)", "Ga2": "2 Ga at 2.51 and 2.52 Å and 6 Zn (4 at 2.64, 1 at 2.66 and 1 at 2.67 Å)"}, "lowest_mixture_of_other_formulas": [{"formula": "Zn", "share_of_atoms": 0.812}, {"formula": "Ga", "share_of_atoms": 0.188}], "energy_above_that_mixture_meV_per_atom": 28}, "notes_on_the_results": {"notes": ["In a separate calculation of its elastic constants at 0 K, a strain lowered the structure's energy, so it came out mechanically unstable. These values are for it undistorted.", "The crystal's relaxation moved far from the starting structure.", "Started from a learned potential's guess instead, DFT relaxes the crystal into another form, which isn't clearly lower.", "Another structure of this formula, one from Alexandria in space group Amm2 too but with its atoms arranged differently, lies 26 meV per atom above the crystal.", "No lower state came from starting with parallel spins."]}, "run_times": {"relaxation_and_ground_state": ["The learned potential PET-MAD, first guess at the structure, which DFT may not use (16 atoms): 23 s on 4 vCPUs (AMD EPYC).", "r²SCAN single point, 4 runs (16 atoms): from 22 s (128 k-points, light settings) to 31 s (48 k-points, spin-polarised) on 4 vCPUs (Intel Xeon), summing to 1.8 min.", "r²SCAN single point, 6 runs (16 atoms): from 8 s to 33 s (both of those: 128 k-points, spin-polarised, light settings) on 16 vCPUs, summing to 96 s.", "r²SCAN relaxation, 5 runs (16 atoms): from 8 s (54 k-points, 5 steps) to 59 s (160 k-points, 16 steps) on 16 vCPUs, summing to 2.4 min.", "r²SCAN single point with band energies (16 atoms, 150 k-points, bands at 138 k-points): 22 s on 16 vCPUs (AMD EPYC).", "Together these used 78 vCPU-minutes."]}}